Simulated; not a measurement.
{"formula": "SrAu4Ga8Si", "space_group": "P4mm", "property": "electric field gradients and quadrupole couplings", "method": {"name": "r²SCAN", "program": "dft", "known_error": "These runs use's own PAW data, which differ from the ground state's."}, "notes": ["The gradients are for atoms at rest. Vzz is the tensor's principal value of largest size. A coupling is the size of eQVzz/h, for the isotope's tabulated quadrupole moment Q (Stone, IAEA, INDC(NDS)-0833, 2021). A site's number counts its element's sites in the structure's order.", "Spin–orbit coupling is left out, which can move the gradients at and beside Au. In our tests it moved some heavy elements' by next to nothing, and Bi's in Bi₂Se₃ by over half."], "caution": "Some of these results are doubtful; see the notes after them.", "structure": {"cell": {"a": 4.389, "c": 14.121}, "sites": [["Sr", "1a", 0, 0, 0], ["Au", "1a", 0, 0, 0.2884], ["Au", "1a", 0, 0, 0.7047], ["Au", "1b", 0.5, 0.5, 0.4946], ["Au", "1b", 0.5, 0.5, 0.9154], ["Ga", "2c", 0.5, 0, 0.1863], ["Ga", "2c", 0.5, 0, 0.3909], ["Ga", "2c", 0.5, 0, 0.602], ["Ga", "2c", 0.5, 0, 0.8107], ["Si", "1b", 0.5, 0.5, 0.0885]], "relaxed_in": "r²SCAN", "starting_structure": "a calculated one, made by putting other elements into a structure from the Materials Project or the Crystallography Open Database and relaxing it with the learned potential PET-OMat"}, "values": {"sites": {"Sr": {"Vzz_1e21_V_per_m2": 4.4, "asymmetry": 0.0, "isotope": "87Sr", "quadrupole_coupling_size_MHz": 32.4, "highest_NQR_line_MHz": 5.4}, "Au1": {"Vzz_1e21_V_per_m2": 5.84, "asymmetry": 0.0, "Vzz_axis": "along c", "isotope": "197Au", "quadrupole_coupling_size_MHz": 77.2, "highest_NQR_line_MHz": 38.6}, "Au2": {"Vzz_1e21_V_per_m2": 5.79, "asymmetry": 0.0, "Vzz_axis": "along c", "isotope": "197Au", "quadrupole_coupling_size_MHz": 76.5, "highest_NQR_line_MHz": 38.3}, "Au3": {"Vzz_1e21_V_per_m2": -3.24, "asymmetry": 0.0, "Vzz_axis": "along c", "isotope": "197Au", "quadrupole_coupling_size_MHz": 42.9, "highest_NQR_line_MHz": 21.4}, "Au4": {"Vzz_1e21_V_per_m2": -17.1, "asymmetry": 0.0, "Vzz_axis": "along c (towards a neighbouring Si)", "isotope": "197Au", "quadrupole_coupling_size_MHz": 226, "highest_NQR_line_MHz": 113}, "Ga1": {"Vzz_1e21_V_per_m2": 3.19, "asymmetry": 0.44, "isotope": "69Ga", "quadrupole_coupling_size_MHz": 13.2, "highest_NQR_line_MHz": 6.81}, "Ga2": {"Vzz_1e21_V_per_m2": -0.61, "asymmetry": 0.8, "isotope": "69Ga", "quadrupole_coupling_size_MHz": 2.51, "highest_NQR_line_MHz": 1.38}, "Ga3": {"Vzz_1e21_V_per_m2": 1.17, "asymmetry": 0.81, "isotope": "69Ga", "quadrupole_coupling_size_MHz": 4.83, "highest_NQR_line_MHz": 2.67}, "Ga4": {"Vzz_1e21_V_per_m2": -1.96, "asymmetry": 0.72, "isotope": "69Ga", "quadrupole_coupling_size_MHz": 8.12, "highest_NQR_line_MHz": 4.4}, "Si": {"Vzz_1e21_V_per_m2": -2.01, "asymmetry": 0.0}}}, "ground_state": {"method": "r²SCAN", "program": "dft", "energy_above_hull_meV_per_atom": 8, "magnetic_order": "none"}, "notes_on_the_results": {"notes": ["At Au3, a coarser mesh of k-points changes the gradient by 9%.", "By Löwdin's projections in the DFT code, Au1's d orbitals hold 9.49 electrons, and dxy + dx²−y² − (dxz + dyz)/2 − dz² is −0.01, with z along the axis of Vzz; Au2's d orbitals hold 9.49 electrons, and dxy + dx²−y² − (dxz + dyz)/2 − dz² is −0.02, with z along the axis of Vzz; Au4's d orbitals hold 9.55 electrons, and dxy + dx²−y² − (dxz + dyz)/2 − dz² is +0.03, with z along the axis of Vzz. These counts move charge from anions to cations, so they compare only between sites with like neighbours, and to about 0.03 electron. A positive imbalance makes Vzz more positive, but uneven p orbitals, which aren't counted, often outweigh it.", "The gradient at Au1, Au2, Au3 and Au4 is less sure than the known error says. Those of linear gold(I) were 11 to 38% too small, and those of square-planar gold(III) up to 1.9 mm/s off, most of all where the measured one is near zero.", "At Sr, Ga1, Ga2, Ga3, Ga4 and Si, a coarser mesh of k-points may change the gradient by up to a quarter, or by 0.04 × 10²¹ V/m² where it is small.", "Where the asymmetry is near 1, Vzz's sign and axis say little."]}, "run_times": {"this_property": ["r²SCAN single point with electric field gradients (14 atoms, 726 k-points): 54 s on 4 vCPUs (Intel Xeon).", "r²SCAN single point with electric field gradients on a coarser k-mesh as a check (14 atoms, 324 k-points): 35 s on 4 vCPUs (Intel Xeon).", "r²SCAN single point (14 atoms, 324 k-points): 33 s on 4 vCPUs (AMD EPYC).", "Together these used 8.1 vCPU-minutes."]}}